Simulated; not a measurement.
{"material": "amorphous Ta₀.₉Al₀.₁O₂.₄ on Si", "family": "amorphous insulators on silicon, germanium and other cubic channels", "design": {"channel": "Si", "host": "Ta", "guest": "Al", "share": 0.1, "nitrogen": 0}, "what": "one cell of amorphous Ta₀.₉Al₀.₁O₂.₄", "formula": "Al3Ta27O72", "method": "Quenched from the melt with the learned potential PET-MAD, which also gave the vibrations, and relaxed with its cell in r²SCAN (our DFT code). The gap with vibrations is from one snapshot, so its difference from the gap at rest is noisy. A gap is at Γ. It passes over one filled level for every 20 anions, and up to as many empty ones that are spread over fewer than ten atoms. The optical permittivity is from r²SCAN in VASP.", "check_against_measurements": {"summary": "This method failed its check, against internal photoemission from one group on 12 channels and photoemission from seven groups on silicon. Between channels, a change in the insulator's conduction edge over the channel's valence edge was 0.68 eV off (root mean square), where 0.5 was allowed and predicting no change gives 0.70. A change of insulator was 0.69 eV off for electrons, against 0.64, and 0.87 for holes, against 0.92. Without silica, both were about twice as far off as predicting no change. Against internal photoemission, the conduction edges of insulators other than silica lay 0.5 eV too low on silicon, on average, and 0.5 eV too high on germanium. Barriers for holes were 0.7 eV too high on average, and Al₂O₃'s and HfO₂'s on silicon 0.9 to 2.3 eV too high. Nine of the alloy channels weren't compared, SiGe among them. The channel's gap, which the barrier for electrons subtracts, is unchecked, as are the density, the permittivity and the bonds.", "properties": {}}, "caveats": ["By our own rule, a cell is partly crystallised if its cations' strongest Bragg peak is over half a perfect crystal's. Glassy ones have 0.15 to 0.4 of it, and some lie between.", "The hybrid's gaps of these glasses can miss those of real films by about 2 eV either way. Silica's is 9.9 eV against a measured 8.9 (Afanas'ev and Stesmans, 2000)."], "quench_ps": 13.8, "partly_crystallised": false, "density_g_cm3": 6.465, "optical_permittivity_zz": 3.803, "gap_ev": {"r2scan": 4.219, "hse06": 5.291, "dielectric_dependent_pbe0": 6.179, "dielectric_dependent_pbe0_with_vibrations": 5.862}, "cations": {"Al": {"anions_around": 4.0, "median_bond_angstrom": 1.754}, "Ta": {"anions_around": 5.481, "median_bond_angstrom": 1.946}}, "largest_force_left_ev_angstrom": 0.036, "structure_from_learned_potential": {"lattice_angstrom": [[11.547, 0.0, 0.0], [0.0, 11.547, 0.0], [0.0, 0.0, 11.547]], "sites_fractional": [["Al", 0.1837, 0.0773, 0.2598], ["Ta", 0.0684, 0.1238, 0.9161], ["O", 0.2128, 0.8267, 0.9151], ["O", 0.2313, 0.2129, 0.2246], ["Ta", 0.9775, 0.9493, 0.4434], ["O", 0.9921, 0.197, 0.5208], ["O", 0.4577, 0.3297, 0.6099], ["Ta", 0.7071, 0.0823, 0.2671], ["O", 0.3313, 0.4674, 0.7472], ["O", 0.1514, 0.9849, 0.138], ["Al", 0.9525, 0.2133, 0.6672], ["O", 0.8292, 0.3504, 0.4349], ["O", 0.6256, 0.9519, 0.3412], ["O", 0.0153, 0.9785, 0.8553], ["Ta", 0.4907, 0.4689, 0.6828], ["Ta", 0.0738, 0.5569, 0.0281], ["O", 0.9624, 0.7669, 0.7208], ["O", 0.4004, 0.6552, 0.8988], ["O", 0.7307, 0.7635, 0.706], ["O", 0.644, 0.4786, 0.0331], ["Ta", 0.6065, 0.8899, 0.4885], ["O", 0.8225, 0.2047, 0.2254], ["O", 0.425, 0.0831, 0.5054], ["O", 0.4473, 0.8533, 0.5155], ["O", 0.0003, 0.6347, 0.175], ["O", 0.3909, 0.9489, 0.9058], ["O", 0.5517, 0.4822, 0.8393], ["O", 0.4674, 0.608, 0.1213], ["Ta", 0.6633, 0.836, 0.8306], ["O", 0.7148, 0.7712, 0.4873], ["Ta", 0.9213, 0.2205, 0.3756], ["Ta", 0.9743, 0.8186, 0.8783], ["O", 0.6183, 0.1125, 0.1303], ["Ta", 0.6814, 0.1253, 0.7211], ["Ta", 0.2754, 0.9253, 0.0385], ["O", 0.9901, 0.8504, 0.0498], ["O", 0.1359, 0.4549, 0.9014], ["O", 0.2031, 0.3482, 0.4154], ["O", 0.3719, 0.0387, 0.126], ["Ta", 0.2897, 0.962, 0.5146], ["Ta", 0.041, 0.6809, 0.3219], ["O", 0.6592, 0.2178, 0.5828], ["O", 0.6657, 0.2593, 0.8167], ["O", 0.0164, 0.6631, 0.9252], ["Ta", 0.5391, 0.5934, 0.9785], ["O", 0.0811, 0.2569, 0.0179], ["O", 0.7989, 0.4879, 0.8325], ["O", 0.9558, 0.098, 0.0522], ["O", 0.2999, 0.4893, 0.2459], ["O", 0.1118, 0.9839, 0.5207], ["Ta", 0.9444, 0.281, 0.1071], ["O", 0.8777, 0.9225, 0.5687], ["Ta", 0.8011, 0.4365, 0.5729], ["Ta", 0.7152, 0.3887, 0.9094], ["O", 0.2161, 0.6056, 0.0806], ["O", 0.5098, 0.8198, 0.7706], ["Ta", 0.3537, 0.7881, 0.8199], ["O", 0.6175, 0.1773, 0.3658], ["O", 0.6503, 0.9907, 0.5998], ["Ta", 0.3298, 0.6488, 0.2079], ["O", 0.0459, 0.544, 0.4081], ["O", 0.8162, 0.2976, 0.0039], ["O", 0.6494, 0.4551, 0.6202], ["O", 0.2803, 0.2361, 0.7734], ["O", 0.8873, 0.3505, 0.6701], ["O", 0.1914, 0.7093, 0.2906], ["O", 0.6691, 0.9963, 0.8356], ["Ta", 0.5159, 0.2127, 0.4972], ["O", 0.6233, 0.7271, 0.9563], ["Ta", 0.4672, 0.163, 0.091], ["O", 0.8202, 0.828, 0.9024], ["O", 0.8067, 0.9664, 0.1849], ["O", 0.257, 0.5639, 0.5098], ["O", 0.8411, 0.0664, 0.3972], ["O", 0.9957, 0.8602, 0.2919], ["O", 0.3015, 0.7321, 0.6841], ["O", 0.8418, 0.1221, 0.7138], ["O", 0.3328, 0.8039, 0.125], ["O", 0.0544, 0.2186, 0.7827], ["O", 0.0326, 0.0741, 0.3069], ["Ta", 0.199, 0.3802, 0.7707], ["Ta", 0.9646, 0.9612, 0.1563], ["Al", 0.1459, 0.463, 0.4921], ["O", 0.4445, 0.1826, 0.9362], ["O", 0.2958, 0.9957, 0.6852], ["O", 0.4391, 0.3112, 0.39], ["O", 0.9707, 0.4395, 0.0817], ["O", 0.8587, 0.5872, 0.5666], ["O", 0.0081, 0.3015, 0.2643], ["O", 0.4993, 0.1155, 0.725], ["Ta", 0.3098, 0.3354, 0.2951], ["Ta", 0.8573, 0.7556, 0.5932], ["O", 0.2196, 0.0754, 0.9307], ["O", 0.4756, 0.6057, 0.5988], ["Ta", 0.3654, 0.0954, 0.8032], ["O", 0.241, 0.8094, 0.4897], ["Ta", 0.3522, 0.6879, 0.514], ["O", 0.2697, 0.0136, 0.3638], ["O", 0.4051, 0.6776, 0.3544], ["O", 0.431, 0.2994, 0.1604], ["O", 0.9764, 0.7669, 0.4667], ["O", 0.1199, 0.4125, 0.6356]]}, "structure_after_r2scan": {"lattice_angstrom": [[11.984, 0.246, 0.211], [0.246, 11.546, -0.085], [0.211, -0.085, 11.367]], "sites_fractional": [["Al", 0.1773, 0.0804, 0.2665], ["Ta", 0.0666, 0.1091, 0.901], ["O", 0.2318, 0.8266, 0.9171], ["O", 0.2139, 0.2137, 0.2131], ["Ta", 0.987, 0.9669, 0.462], ["O", 0.97, 0.148, 0.5112], ["O", 0.4672, 0.3396, 0.5906], ["Ta", 0.7098, 0.0824, 0.2601], ["O", 0.3587, 0.4698, 0.7565], ["O", 0.16, 0.9751, 0.1511], ["Al", 0.9473, 0.1946, 0.6592], ["O", 0.8359, 0.3496, 0.4525], ["O", 0.6341, 0.9594, 0.3421], ["O", 0.9961, 0.9672, 0.8684], ["Ta", 0.5091, 0.4705, 0.6686], ["Ta", 0.0678, 0.5618, 0.0397], ["O", 0.9488, 0.7677, 0.7327], ["O", 0.4109, 0.6616, 0.8843], ["O", 0.7332, 0.7699, 0.719], ["O", 0.6602, 0.4974, 0.0177], ["Ta", 0.6058, 0.8983, 0.4924], ["O", 0.8132, 0.2143, 0.2198], ["O", 0.4556, 0.0561, 0.4966], ["O", 0.4578, 0.8423, 0.5088], ["O", 0.0013, 0.6362, 0.1901], ["O", 0.3924, 0.9539, 0.9029], ["O", 0.566, 0.491, 0.83], ["O", 0.452, 0.5825, 0.1053], ["Ta", 0.6542, 0.845, 0.8396], ["O", 0.7212, 0.7856, 0.4936], ["Ta", 0.9047, 0.2224, 0.3686], ["Ta", 0.9492, 0.8146, 0.8935], ["O", 0.618, 0.1069, 0.1233], ["Ta", 0.669, 0.1286, 0.7241], ["Ta", 0.282, 0.9221, 0.0445], ["O", 0.9998, 0.8477, 0.0587], ["O", 0.1525, 0.4649, 0.9159], ["O", 0.1835, 0.3493, 0.4176], ["O", 0.377, 0.0314, 0.1294], ["Ta", 0.3074, 0.9617, 0.5114], ["Ta", 0.0456, 0.6882, 0.3361], ["O", 0.6475, 0.2076, 0.5817], ["O", 0.6402, 0.2629, 0.8323], ["O", 0.9995, 0.6575, 0.9341], ["Ta", 0.5382, 0.5997, 0.97], ["O", 0.0401, 0.2641, 0.9608], ["O", 0.797, 0.4584, 0.7842], ["O", 0.978, 0.1036, 0.0691], ["O", 0.2929, 0.4807, 0.2467], ["O", 0.1209, 0.9702, 0.5269], ["Ta", 0.9364, 0.2816, 0.0933], ["O", 0.8774, 0.9355, 0.5812], ["Ta", 0.8208, 0.4439, 0.6037], ["Ta", 0.7122, 0.3894, 0.897], ["O", 0.2067, 0.6118, 0.0841], ["O", 0.5156, 0.8263, 0.7644], ["Ta", 0.3624, 0.7955, 0.8095], ["O", 0.6107, 0.1912, 0.3533], ["O", 0.6492, 0.9867, 0.615], ["Ta", 0.3216, 0.6383, 0.2004], ["O", 0.0552, 0.5553, 0.4252], ["O", 0.8085, 0.3056, 0.9971], ["O", 0.6619, 0.4464, 0.6124], ["O", 0.2707, 0.2412, 0.7825], ["O", 0.9358, 0.3446, 0.6505], ["O", 0.1901, 0.7095, 0.2944], ["O", 0.6567, 0.0059, 0.8462], ["Ta", 0.5147, 0.2034, 0.4877], ["O", 0.6049, 0.7417, 0.9657], ["Ta", 0.468, 0.1532, 0.0936], ["O", 0.8013, 0.8314, 0.9262], ["O", 0.8161, 0.9732, 0.1736], ["O", 0.268, 0.5637, 0.5042], ["O", 0.8238, 0.0757, 0.385], ["O", 0.9943, 0.8684, 0.3071], ["O", 0.3123, 0.7381, 0.6731], ["O", 0.8222, 0.1447, 0.7221], ["O", 0.3374, 0.7959, 0.1254], ["O", 0.0573, 0.1546, 0.7474], ["O", 0.0307, 0.0747, 0.3106], ["Ta", 0.2254, 0.4003, 0.7812], ["Ta", 0.9716, 0.9625, 0.1669], ["Al", 0.1542, 0.4733, 0.5025], ["O", 0.4314, 0.1805, 0.9413], ["O", 0.3054, 0.9982, 0.6803], ["O", 0.3981, 0.27, 0.3978], ["O", 0.9735, 0.4393, 0.0818], ["O", 0.8599, 0.595, 0.5766], ["O", 0.9947, 0.2937, 0.2527], ["O", 0.4891, 0.1268, 0.7238], ["Ta", 0.2903, 0.3251, 0.2951], ["Ta", 0.8566, 0.7683, 0.5978], ["O", 0.2135, 0.0691, 0.9316], ["O", 0.4857, 0.6023, 0.5812], ["Ta", 0.3618, 0.1004, 0.8076], ["O", 0.2621, 0.8152, 0.472], ["Ta", 0.3614, 0.6833, 0.5025], ["O", 0.2682, 0.0427, 0.3779], ["O", 0.406, 0.6665, 0.3394], ["O", 0.4239, 0.2856, 0.1714], ["O", 0.9829, 0.7729, 0.4837], ["O", 0.145, 0.4358, 0.6526]]}, "run_times": ["r²SCAN and HSE06 on the channel's crystal in our DFT code (8 atoms): 26 s on 16 vCPUs (Intel Xeon).", "melt, quench and vibrations of the glass with PET-MAD, 6 runs (102 atoms): 797 to 1,451 s each on 4 vCPUs (AMD EPYC, Intel Xeon).", "r²SCAN relaxation of the glass in our DFT code, 6 runs (102 atoms): 92 to 294 s each on 16 vCPUs (AMD EPYC).", "levels of the glass in our DFT code, once with HSE06 and twice with dielectric-dependent PBE0, 6 runs (102 atoms): 207 to 438 s each on 16 vCPUs (AMD EPYC, Intel Xeon).", "melt and quench of the insulator on the channel with PET-MAD, 10 runs (213 atoms): 457 to 1,401 s each on 16 vCPUs (AMD EPYC, Intel Xeon).", "r²SCAN relaxation of the stack in our DFT code, 10 runs (213 atoms): 95 to 152 s each on 16 vCPUs (AMD EPYC, Intel Xeon)."]}